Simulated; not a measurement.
{"formula": "CrFeB3", "space_group": "Cmcm", "property": "orbital make-up of the electronic states", "method": {"name": "r²SCAN, with Löwdin's projections of the states", "program": "our DFT code", "known_error": "In our tests on 61 crystals, our DFT code and VASP agreed within 0.05 eV on a centre and 1 point on a share nine times in ten, but another choice of orbitals often changes a share by 10 to 60% of itself, and typically moves a centre by 0.1 eV, or by 0.3 for an early metal's d and 0.7 for a metal's p."}, "notes": ["Our DFT code projects the states on free atoms' orbitals, made orthogonal by Löwdin's method, and our own script averages over energy, so counts and shares are approximate.", "A shell's centre is the mean energy of the middle 80% of its filled states, over all its element's atoms, and its marks are the means around their 10% and 90% points. Its count includes its share of the bonds, so a formally empty shell has one too.", "Energies are from the Fermi level, and states are counted down to −12 eV, or −17 for Cr 3d and B 2p. A shell may have gaps between its marks, so its centre is a mean and needn't be a level. Weight in a distant band can pull a mark far out, and the centre too.", "Densities of states are of both spins, and are converged to about 5%, except beside narrow peaks and in dips. Those at the Fermi level are averaged over about 0.1 eV, so beside a steep edge they take in its tail.", "The rest of the states lies in shells that aren't named, such as most elements' outer s, or in no orbital, as between the atoms. Most metals' empty p shells aren't projected on, so their neighbours' counts and shares take in part of that weight.", "The remaining notes are on the crystal's structure and ground state.", "r²SCAN puts the magnetic metals Cr, Fe and Co too low in energy beside many of their compounds, so one that has been made can seem unstable, most of all where that element is among its competing phases.", "r²SCAN can give a metal moments that are too large, or that the real one lacks, and can choose the wrong order."], "structure": {"cell": {"a": 3.018, "b": 17.555, "c": 2.958}, "sites": [["Cr", "4c", 0, 0.0718, 0.25], ["Fe", "4c", 0, 0.7966, 0.25], ["B", "4c", 0, 0.3786, 0.25], ["B", "4c", 0, 0.4753, 0.25], ["B", "4c", 0, 0.6765, 0.25]], "relaxed_in": "r²SCAN", "starting_structure": "a calculated one from the Open Quantum Materials Database"}, "values": {"filled_shells": {"Cr 3d": {"electrons_per_atom": 5.1, "centre_eV": -2.93, "lower_mark_eV": -7.6, "upper_mark_eV": -0.5}, "Fe 3d": {"electrons_per_atom": 6.7, "centre_eV": -3.01, "lower_mark_eV": -5.8, "upper_mark_eV": -0.8}, "B 2p": {"electrons_per_atom": 2.6, "centre_eV": -5.97, "lower_mark_eV": -10.8, "upper_mark_eV": -2.7}}, "states_at_the_fermi_level_per_eV_per_atom": 0.3, "mean_states_per_eV_per_atom_in_ranges_from_the_fermi_level": {"−1.5 to 0 eV": 0.5, "−0.3 to 0 eV": 0.26, "0 to 0.3 eV": 0.34, "0 to 1.5 eV": 0.47}, "shares_at_the_fermi_level_percent": {"Cr 3d": 51, "Fe 3d": 35, "B 2p": 11, "the rest": 2}, "states_at_the_fermi_level_per_eV_per_atom_of_its_element": {"Cr 3d": 0.76, "Fe 3d": 0.53, "B 2p": 0.055}}, "ground_state": {"method": "r²SCAN", "program": "our DFT code", "energy_above_hull_meV_per_atom": 9, "magnetic_order": "antiferromagnetic"}, "notes_on_the_results": {"notes": ["Within 1.5 eV of the Fermi level the density of states, per eV and atom and averaged over about 0.1 eV, is highest (0.67) at the upper end of that range. Within 1.5 eV of the Fermi level it is lowest (0.25) at −0.20 eV."]}, "run_times": {"this_property": ["Our DFT code, r²SCAN single point with density of states (10 atoms, 12×12×12 k-mesh, 22×22×22 k-mesh for the density of states, spin-polarised): 3.5 min on 16 vCPUs (AMD EPYC)."]}}